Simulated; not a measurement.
{"formula": "Rb4Ca3H10", "space_group": "I4/mmm", "property": "Bader charges", "method": {"name": "r²SCAN, with Bader's analysis of the density", "program": "our DFT code", "known_error": "In our tests on over 100 crystals, our DFT code's and VASP's mean charges of an element differed by 0.01 e in the median, and by about 0.3 e at most, in perchlorates, where our DFT code's match a calculation with all the electrons."}, "notes": ["A Bader charge is not an oxidation state: in a salt it's usually smaller, and in an alloy it also counts how the atoms share the space.", "Our own script averages the atoms' charges, and gives any maximum of the density on a bond between two like atoms of a non-metal or metalloid to those atoms.", "The remaining notes are on the crystal's structure and ground state.", "The gap in r²SCAN is typically 20 to 30% too narrow, by our tests."], "structure": {"cell": {"a": 4.504, "c": 32.804}, "sites": [["Rb", "4e", 0, 0, 0.2963], ["Rb", "4e", 0, 0, 0.4314], ["Ca", "2a", 0, 0, 0], ["Ca", "4e", 0, 0, 0.1381], ["H", "4c", 0, 0.5, 0], ["H", "4e", 0, 0, 0.069], ["H", "4e", 0, 0, 0.2079], ["H", "8g", 0, 0.5, 0.1376]], "relaxed_in": "r²SCAN", "starting_structure": "a calculated one from the Alexandria database"}, "values": {"mean_charges_e": {"Rb": 0.79, "Ca": 1.5, "H": -0.77}, "mean_basin_volumes_Å3": {"Rb": 29.7, "Ca": 14.4, "H": 16.9}}, "ground_state": {"method": "r²SCAN", "program": "our DFT code", "energy_above_hull_meV_per_atom": 7, "magnetic_order": "none"}, "run_times": {"this_property": ["Our DFT code, r²SCAN single point with Bader charges (17 atoms, 128 k-points): 10 s on 4 vCPUs (AMD EPYC)."]}}